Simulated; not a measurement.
{"formula": "C16H17NO2", "space_group": "P-1", "property": "orbital make-up of the electronic states", "method": {"name": "r²SCAN+rVV10, with Löwdin's projections of the states", "program": "our DFT code", "known_error": "In our tests on 61 crystals, our DFT code and VASP agreed within 0.05 eV on a centre and 1 point on a share nine times in ten, but another choice of orbitals often changes a share by 10 to 60% of itself, and typically moves a centre by 0.1 eV, or by 0.3 for an early metal's d and 0.7 for a metal's p."}, "notes": ["Our DFT code projects the states on free atoms' orbitals, made orthogonal by Löwdin's method, and our own script averages over energy, so counts and shares are approximate.", "A shell's centre is the mean energy of the middle 80% of its filled states, over all its element's atoms, and its marks are the means around their 10% and 90% points. Its count includes its share of the bonds, so a formally empty shell has one too.", "Energies are from the valence-band top, and states are counted down to −12 eV. A shell may have gaps between its marks, so its centre is a mean and needn't be a level. Weight in a distant band can pull a mark far out, and the centre too.", "The shares of the highest filled and the lowest empty state are means over any states that are degenerate with them. Those within 0.3 eV can differ, since a flatter band nearby can outweigh that state.", "The rest of the states lies in shells that aren't named, such as most elements' outer s, or in no orbital, as between the atoms.", "The remaining notes are on the crystal's structure and ground state.", "In a crystal of molecules, the gap in r²SCAN+rVV10 was typically 35 to 45% narrower than by G₀W₀ in our tests."], "caution": "Some of these results are doubtful; see the notes after them.", "values": {"filled_shells": {"C 2p": {"electrons_per_atom": 2.8, "centre_eV": -4.67, "lower_mark_eV": -8.5, "upper_mark_eV": -1.3}, "H 1s": {"electrons_per_atom": 0.7, "centre_eV": -4.86, "lower_mark_eV": -8.6, "upper_mark_eV": -2.6}, "O 2p": {"electrons_per_atom": 4.6, "centre_eV": -3.22, "lower_mark_eV": -6.7, "upper_mark_eV": -0.2}, "N 2p": {"electrons_per_atom": 3.3, "centre_eV": -6.24, "lower_mark_eV": -10.9, "upper_mark_eV": -1.1}}, "shares_within_0.3_eV_of_the_valence_band_top_percent": {"C 2p": 54, "O 2p": 39, "N 2p": 2, "H 1s": 2, "the rest": 3}, "shares_within_0.3_eV_of_the_conduction_band_bottom_percent": {"C 2p": 67, "O 2p": 23, "H 1s": 6, "N 2p": 1, "the rest": 3}, "shares_of_the_highest_filled_state_percent": {"C 2p": 74, "O 2p": 14, "N 2p": 8, "H 1s": 3, "the rest": 1}, "shares_of_the_lowest_empty_state_percent": {"C 2p": 66, "O 2p": 24, "H 1s": 6, "N 2p": 1, "the rest": 3}}, "structure": {"cell": {"a": 7.748, "b": 9.287, "c": 9.909, "alpha": 107.06, "beta": 102.87, "gamma": 107.68}, "sites": [["C", "2i", 0.0284, 0.022, 0.1922], ["C", "2i", 0.1483, 0.4819, 0.6813], ["C", "2i", 0.158, 0.5596, 0.8398], ["C", "2i", 0.1683, 0.05, 0.7925], ["C", "2i", 0.1743, 0.9313, 0.6514], ["C", "2i", 0.1983, 0.2153, 0.7762], ["C", "2i", 0.2453, 0.3489, 0.9224], ["C", "2i", 0.2707, 0.5806, 0.1026], ["C", "2i", 0.2712, 0.7309, 0.1843], ["C", "2i", 0.3159, 0.3413, 0.0594], ["C", "2i", 0.3297, 0.072, 0.9283], ["C", "2i", 0.3322, 0.486, 0.1749], ["C", "2i", 0.3344, 0.7839, 0.3402], ["C", "2i", 0.3681, 0.2078, 0.0737], ["C", "2i", 0.3909, 0.5398, 0.331], ["C", "2i", 0.3928, 0.6901, 0.4137], ["H", "2i", 0.0419, 0.9413, 0.0935], ["H", "2i", 0.0091, 0.3789, 0.6175], ["H", "2i", 0.0501, 0.1398, 0.1826], ["H", "2i", 0.0629, 0.9145, 0.5515], ["H", "2i", 0.0675, 0.2007, 0.6942], ["H", "2i", 0.1448, 0.0433, 0.2912], ["H", "2i", 0.1581, 0.5742, 0.6335], ["H", "2i", 0.1488, 0.8122, 0.6592], ["H", "2i", 0.2245, 0.8043, 0.1302], ["H", "2i", 0.263, 0.4394, 0.6728], ["H", "2i", 0.3149, 0.9765, 0.6387], ["H", "2i", 0.3147, 0.2463, 0.7301], ["H", "2i", 0.3006, 0.9573, 0.9454], ["H", "2i", 0.3368, 0.9013, 0.4054], ["H", "2i", 0.4334, 0.4633, 0.3838], ["H", "2i", 0.4654, 0.0998, 0.9049], ["H", "2i", 0.4389, 0.7346, 0.5355], ["O", "2i", 0.118, 0.6779, 0.8805], ["O", "2i", 0.447, 0.2084, 0.1963], ["N", "2i", 0.2188, 0.4953, 0.9459]], "relaxed_in": "r²SCAN+rVV10", "starting_structure": "a measured one from the Crystallography Open Database"}, "ground_state": {"method": "r²SCAN+rVV10", "program": "our DFT code", "energy_above_hull_meV_per_atom": 139, "magnetic_order": "none"}, "notes_on_the_results": {"notes": ["What a shell has below the lowest energy that is counted, as in the 2s bands of N, O and F, is left out, so its count can be short. That limit may run through a band here, so the marks and centres of N 2p may depend on it.", "The remaining notes are on the crystal's structure and ground state.", "Its volume ends 7% smaller than in the measured structure from which it began. The calculation leaves out thermal and zero-point expansion."]}, "run_times": {"this_property": ["Our DFT code, r²SCAN+rVV10 single point with density of states (72 atoms, 36 k-points, 392-point k-mesh for the density of states): 2.9 min on 16 vCPUs (AMD EPYC)."]}}